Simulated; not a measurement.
{"formula": "Pb3Bi(PO4)3", "space_group": "Cc", "property": "an insulator's quasiparticle gap, as photoemission measures it", "method": {"name": "G₀W₀, starting from the crystal as relaxed in r²SCAN", "program": "dft", "settings": {"start": "PBE"}, "as_run": ["G₀W₀ from PBE, by the DFT code, on the structure that r²SCAN relaxed in the DFT code, with the screening's full dependence on frequency and without spin–orbit coupling or phonons."], "by_quantity": ["band gap, least direct gap: G₀W₀ from PBE"], "in_general": "One step of many-body perturbation theory corrects a starting functional's band edges for screened exchange and correlation. Excitons, phonons and spin–orbit coupling, which usually lower absorption edges, are left out. Started from r²SCAN it averaged 0.1 eV above 24 simple solids' measured gaps, and started from HSE06 0.3, scattering by 0.2. From r²SCAN, shallow filled d levels left gaps too narrow, by 1.4 eV in CuCl and 0.5 in ZnO, probably partly because our basis is incomplete. The DFT code calculates the quasiparticle levels. Our own scripts extrapolate them in plane waves and k-points, interpolate the corrections onto the crystal's denser bands, and for heavy atoms may estimate spin–orbit coupling from its effect in r²SCAN.", "caveats": ["One step of GW depends on its start. From PBE it usually leaves gaps too narrow, most with shallow filled d levels, or where it more than doubles PBE's gap.", "The real crystal is cubic, with Pb and Bi mixed on one site. This is an ordered model of it."]}, "notes": ["G₀W₀ from PBE, by the DFT code, on the structure that r²SCAN relaxed in the DFT code, with the screening's full dependence on frequency and without spin–orbit coupling or phonons."], "caution": "Some of these results are doubtful; see the notes after them.", "structure": {"cell": {"a": 10.427, "b": 14.722, "c": 9.016, "beta": 125.27}, "sites": [["Pb", "4a", 0, 0.0046, 0], ["Pb", "4a", 0.0809, 0.4289, 0.8598], ["Pb", "4a", 0.108, 0.2524, 0.2051], ["Bi", "4a", 0.3319, 0.168, 0.8545], ["P", "4a", 0.2502, 0.3702, 0.6072], ["P", "4a", 0.3135, 0.0618, 0.4823], ["P", "4a", 0.4455, 0.31, 0.2252], ["O", "4a", 0.0451, 0.1255, 0.6933], ["O", "4a", 0.079, 0.3448, 0.4468], ["O", "4a", 0.1569, 0.0768, 0.2985], ["O", "4a", 0.2546, 0.4041, 0.7708], ["O", "4a", 0.2697, 0.3339, 0.0995], ["O", "4a", 0.2885, 0.073, 0.6358], ["O", "4a", 0.305, 0.4453, 0.5376], ["O", "4a", 0.3518, 0.2837, 0.6595], ["O", "4a", 0.3727, 0.0374, -0.0003], ["O", "4a", 0.44, 0.127, 0.5103], ["O", "4a", 0.4686, 0.2116, 0.1837], ["O", "4a", 0.501, 0.3197, 0.4239]], "relaxed_in": "r²SCAN", "starting_structure": "a calculated one from the Materials Project"}, "values": {"band_gap_by_G₀W₀_from_PBE_in_eV": 5.75, "least_direct_gap_by_G₀W₀_from_PBE_in_eV": 5.81, "excess_of_the_least_direct_gap_over_the_band_gap_by_G₀W₀_from_PBE_in_eV": 0.06}, "notes_on_the_results": {"notes": ["Band gap by G₀W₀: 5.75 eV, indirect, from the zone-boundary point k = (1, 0, −0.5) to a point near k = (0.08, 0.5, 0.17). The least direct gap is 5.81 eV, at a point near k = (0.92, 0, −0.53). Other k-points, in another valley or along a flat band, lie so near an edge in energy that whether the gap is direct is too close to tell. Taken at face value, the conduction band is 0.02 eV higher at a point near k = (0.12, 1, −0.41) than at a point near k = (0.08, 0.5, 0.17). Here k is in the reciprocal axes of the conventional cell.", "In PBE, G₀W₀'s two edge states lie 3.84 eV apart. With bare exact exchange in place of PBE's exchange and correlation they would lie 12.2 eV apart, so screening takes back 6.5 eV. The quasiparticles' weights Z are 0.78 at the top and 0.82 at the bottom.", "Convergence: 8 k-points, with the screening and the empty bands cut off at 100 eV, give an unconverged 5.35 eV. Extrapolating the mesh, from 4 and 8 points, changes that by −0.03 eV. Extrapolating the basis, by runs with harder PAW files and cutoffs of up to 260 eV on a coarser mesh, and by a remainder that is fitted to higher cutoffs in small cells, changes it by +0.43 eV. An edge lies between the mesh's points, where the correction is interpolated. The numerical error is about ±0.09 eV, mostly from the basis.", "Spin–orbit coupling narrows r²SCAN's gap by 0.89 eV."], "on_the_method": {"caveats": ["An edge lies between the mesh's points, where the correction is interpolated. The numerical error is about ±0.09 eV, mostly from the basis."], "uncertainty_of_the_calculation": {"band gap": "0.09 eV"}}}, "run_times": {"this_calculation": ["G₀W₀@PBE quasiparticle energies with their ground state, 4 runs (38 atoms): from 2.0 min (1 k-point, 1,556 bands, 105 eV screening cutoff) to 22 min (2×2×2 k-mesh, 1,427 bands, 100 eV screening cutoff) on 16 vCPUs (Intel Xeon), summing to 50 min.", "G₀W₀@PBE quasiparticle energies with their ground state (38 atoms, 1 k-point, 1,427 bands, 100 eV screening cutoff): 86 s on 4 vCPUs (AMD EPYC).", "G₀W₀@PBE quasiparticle energies with their ground state (38 atoms, 1 k-point, 5,555 bands, 260 eV screening cutoff): 13 min on 60 vCPUs (AMD EPYC).", "r²SCAN single point with band energies, 2 runs (38 atoms, 3×3×3 k-mesh): 37 s (bands at 1 k-point) and 40 s (bands at 3 k-points) on 16 vCPUs (AMD EPYC).", "r²SCAN+SOC single point with band energies (38 atoms, 3×3×3 k-mesh, with a search for the band edges over many further k-points): 2.8 min on 16 vCPUs (AMD EPYC).", "Together these used 28 vCPU-hours."]}}